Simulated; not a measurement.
{"formula": "Zr3SnB", "space_group": "Cmcm", "property": "Bader charges", "method": {"name": "r²SCAN, with Bader's analysis of the density", "program": "our DFT code", "known_error": "In our tests on over 100 crystals, our DFT code's and VASP's mean charges of an element differed by 0.01 e in the median, and by about 0.3 e at most, in perchlorates, where our DFT code's match a calculation with all the electrons."}, "notes": ["Sites are numbered by element in the order of the structure's list, and are given only where an element's atoms differ by 0.05 e or more.", "A Bader charge is not an oxidation state: in a salt it's usually smaller, and in an alloy it also counts how the atoms share the space.", "Our own script averages the atoms' charges, and gives any maximum of the density on a bond between two like atoms of a non-metal or metalloid to those atoms.", "Electrons between the atoms, as in an electride, count as an atom's unless the density has a maximum there.", "The values leave out spin–orbit coupling."], "values": {"mean_charges_e": {"Zr": 1.3, "Sn": -1.66, "B": -2.23}, "charges_of_unlike_sites_e": {"Zr1": 1.26, "Zr2": 1.32}, "mean_basin_volumes_Å3": {"Zr": 16.7, "Sn": 31.5, "B": 17.7}}, "structure": {"cell": {"a": 3.567, "b": 11.812, "c": 9.437}, "sites": [["Zr", "4c", 0, 0.0392, 0.25], ["Zr", "8f", 0, 0.3702, 0.0399], ["Sn", "4c", 0, 0.7513, 0.25], ["B", "4a", 0, 0, 0]], "relaxed_in": "r²SCAN", "starting_structure": "a calculated one from the Open Quantum Materials Database"}, "ground_state": {"method": "r²SCAN", "program": "our DFT code", "energy_above_hull_meV_per_atom": 29, "magnetic_order": "none"}, "run_times": {"this_property": ["Our DFT code, r²SCAN single point with Bader charges (10 atoms, 450 k-points): 29 s on 4 vCPUs (AMD EPYC)."]}}